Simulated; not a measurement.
{"formula": "Na3YCr2S6", "space_group": "C2/m", "property": "relaxed structure and formation energy", "method": {"name": "r²SCAN", "program": "dft", "known_error": "On compounds other than oxides and halides in our tests, it missed measured formation enthalpies by 0.06 eV per atom and volumes by 1.6% on average. Its competing phases and elements may have used any of our builds. Put on one zero, their energies agreed within 0.13 meV per atom in nine of ten, but about one magnetic run in fifty ended in another state."}, "notes": ["A learned potential took the relaxation's first steps, and DFT finished it. No distortion of lower symmetry was looked for, except any that an order of spins or orbitals brings, so the crystal may be unstable against one.", "The hull is built from a list of measured and predicted phases of these elements, in the same method. Most of those were relaxed by a learned potential and then loosely by DFT, which in a few left the potential's cell as it was.", "In our tests the cohesive energies of 22 transition metals missed by 0.4 eV per atom on average, and a compound carries its elements' errors in proportion.", "A label such as Na1 counts that element's sites, in the structure's order.", "Our list of phases has no other structure of this formula, so none was compared.", "Its gap is called direct or indirect in the zone of the magnetic cell, which is twice as large as the crystal's primitive cell and folds its bands.", "r²SCAN can choose the wrong magnetic order, or give one to a crystal that really has none."], "caution": "Some of these results are doubtful; see the notes after them.", "values": {"formation_energy_eV_per_atom": -1.52, "energy_above_hull_meV_per_atom": 41, "cohesive_energy_eV_per_atom": 4.19, "band_gap_eV": 1.94, "gap_is_direct": false, "least_direct_gap_eV": 2.02, "density_g_per_cm3": 3.23, "volume_Å3_per_atom": 19.44, "magnetic_order": "antiferromagnetic", "kind_of_order_is_decided_in_this_method": true, "net_moment_μB_per_formula_unit": 0.0, "dimensions_of_bonding": 3, "is_polar": false, "nearest_neighbours_Å": {"Cr–S": 2.47, "Y–S": 2.7, "Na–S": 2.73}, "neighbours": {"Na1": "6 S (2 at 2.73 and 4 at 2.93 Å) [NaS₆ octahedron, angles 78 to 102°]", "Na2": "6 S (2 at 2.76, 2 at 2.89 and 2 at 2.95 Å) [NaS₆ octahedron, angles 77 to 103°]", "Y": "6 S at 2.70 Å [YS₆ octahedron, angles 84 to 96°]", "Cr": "6 S (4 at 2.47 and 2 at 2.48 Å) [CrS₆ octahedron, angles 83 to 94°]", "S1": "2 Cr at 2.48 Å, 1 Y at 2.70 Å and 3 Na (1 at 2.73 and 2 at 2.89 Å)", "S2": "2 Cr at 2.47 Å, 1 Y at 2.70 Å and 3 Na (1 at 2.76, 1 at 2.93 and 1 at 2.95 Å)"}, "shortest_distances_of_other_pairs_Å": {"Na–Na": 3.59, "Cr–Cr": 3.69, "Y–Cr": 3.69, "Na–Y": 3.9, "Na–Cr": 3.91}, "lowest_mixture_of_other_formulas": [{"formula": "NaCrS2", "space_group": "R-3m", "share_of_atoms": 0.667, "formation_energy_eV_per_atom": -1.269, "structure_is_from": "the Materials Project"}, {"formula": "NaYS2", "space_group": "R-3m", "share_of_atoms": 0.333, "formation_energy_eV_per_atom": -2.146, "structure_is_from": "the Materials Project"}], "energy_above_that_mixture_meV_per_atom": 41}, "structure": {"cell": {"a": 6.397, "b": 11.087, "c": 6.923, "beta": 108.16}, "sites": [["Na", "2a", 0, 0, 0], ["Na", "4g", 0, 0.338, 0], ["Y", "2d", 0, 0.5, 0.5], ["Cr", "4h", 0, 0.1672, 0.5], ["S", "4i", 0.2095, 0, 0.711], ["S", "8j", 0.2484, 0.1809, 0.2898]], "relaxed_in": "r²SCAN", "before_relaxation": {"source": "a calculated one from the Alexandria database", "space_group": "C2/m", "cell": {"a": 6.403, "b": 11.096, "c": 6.985, "beta": 108.04}, "sites": [["Na", "2a", 0, 0, 0], ["Na", "4g", 0, 0.3383, 0], ["Y", "2d", 0, 0.5, 0.5], ["Cr", "4h", 0, 0.1672, 0.5], ["S", "4i", 0.2069, 0, 0.7089], ["S", "8j", 0.248, 0.1819, 0.292]]}}, "notes_on_the_results": {"notes": ["Through its 6 S, each Na shares edges with 6 Na, 2 Y and 4 Cr, and corners with 2 Y and 4 Cr. Through its 6 S, Y shares edges with 6 Na and 6 Cr, and corners with 6 Na. Through its 6 S, Cr shares edges with 6 Na, 3 Y and 3 Cr, and corners with 6 Na.", "The formation energy is relative to bcc Na, hcp Y (ferromagnetic in r²SCAN, unlike the real metal; the moments lower that metal by about 40 meV per Y atom), antiferromagnetic bcc Cr and orthorhombic S₈.", "Without a U, the gap in r²SCAN of a compound with moments on an open d shell can be several times too narrow."]}, "run_times": {"relaxation_and_ground_state": ["The learned potential PET-OMat, first guess at the structure, which DFT may not use (12 atoms): 5 s on 4 vCPUs (AMD EPYC).", "r²SCAN single point, 14 runs: from 6 s (12 atoms, 3×3×3 k-mesh, light settings) to 29 s (24 atoms, 12 k-points, spin-polarised, light settings) on 4 vCPUs (Intel Xeon), summing to 4.1 min.", "r²SCAN single point, 8 runs (spin-polarised): from 11 s (24 atoms, 18 k-points, light settings) to 39 s (24 atoms, 96 k-points) on 16 vCPUs (Intel Xeon), summing to 2.3 min.", "r²SCAN relaxation (12 atoms, 45 k-points, spin-polarised, 6 steps): 16 s on 16 vCPUs (Intel Xeon).", "r²SCAN single point with band energies, 2 runs (24 atoms, 96 k-points, spin-polarised): 34 s (bands at 28 k-points) and 48 s (bands at 82 k-points) on 16 vCPUs (Intel Xeon).", "Together these used 80 vCPU-minutes."]}}